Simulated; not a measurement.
{"formula": "C19H12ClF3O3", "space_group": "P-1", "property": "effective masses", "method": {"name": "r²SCAN+rVV10 without spin–orbit coupling or phonons, as the bare bands' conductivity masses, averaged over each edge's carriers at 300 K", "program": "The DFT code and BoltzTraP2 26.3.1"}, "notes": ["A carrier's mass is the harmonic mean over directions.", "The distance to the next band is the least at one k-point, among the states within 0.1 eV of the edge.", "A density-of-states mass gives the effective density of states at 300 K, and can lie under the conductivity mass where a band isn't parabolic.", "Values are capped at 50 mₑ. A heavier mass is only rough, and the interpolation's noise can make it far too light.", "Coordinates of k are in the reciprocal axes of the conventional cell.", "The remaining notes are on the crystal's structure and ground state.", "In a crystal of molecules, the gap in r²SCAN+rVV10 was typically 35 to 45% narrower than by G₀W₀ in our tests."], "values": {"electron_mass_mₑ": 16, "electron_masses_by_direction_mₑ": {"at 5° from a": 6.5, "at 23° from the normal to the ac plane": 44, "at 15° from [01−1]": "over 50"}, "electron_density_of_states_mass_mₑ": 11, "effective_density_of_conduction_states_at_300_K_per_cm3": 9.6e+20, "conduction_bottom_at": "Γ", "distance_to_the_next_conduction_band_eV": 0.01, "hole_mass_mₑ": 5.7, "hole_masses_by_direction_mₑ": {"at 8° from a": 2.3, "at 10° from the normal to the ac plane": 11, "normal to the ab plane": "over 50"}, "hole_density_of_states_mass_mₑ": 5.7, "effective_density_of_valence_states_at_300_K_per_cm3": 3.4e+20, "valence_top_at": "zone-boundary point k = (0.5, 0, 0)", "distance_to_the_next_valence_band_eV": 0.19}, "structure": {"cell": {"a": 7.941, "b": 9.191, "c": 12.078, "alpha": 89.63, "beta": 112.01, "gamma": 105.02}, "sites": [["C", "2i", 0.0918, 0.2152, 0.233], ["C", "2i", 0.1187, 0.1995, 0.1428], ["C", "2i", 0.1488, 0.6425, 0.3421], ["C", "2i", 0.1518, 0.1779, 0.0346], ["C", "2i", 0.1751, 0.6382, 0.2353], ["C", "2i", 0.1795, 0.7865, 0.5268], ["C", "2i", 0.2009, 0.7804, 0.4093], ["C", "2i", 0.2381, 0.2069, 0.8313], ["C", "2i", 0.2514, 0.3346, 0.8991], ["C", "2i", 0.2549, 0.7713, 0.1951], ["C", "2i", 0.2671, 0.6298, 0.0239], ["C", "2i", 0.2792, 0.9145, 0.3703], ["C", "2i", 0.2762, 0.2214, 0.7281], ["C", "2i", 0.2916, 0.7711, 0.0829], ["C", "2i", 0.3046, 0.4814, 0.8635], ["C", "2i", 0.3058, 0.9093, 0.2637], ["C", "2i", 0.3162, 0.6217, 0.9265], ["C", "2i", 0.3296, 0.3648, 0.6935], ["C", "2i", 0.3456, 0.4929, 0.7601], ["H", "2i", 0.0206, 0.1148, 0.9617], ["H", "2i", 0.0688, 0.2284, 0.3134], ["H", "2i", 0.0881, 0.539, 0.3731], ["H", "2i", 0.132, 0.5294, 0.1842], ["H", "2i", 0.1992, 0.0948, 0.8584], ["H", "2i", 0.2196, 0.527, 0.0588], ["H", "2i", 0.2573, 0.115, 0.0505], ["H", "2i", 0.2651, 0.122, 0.6755], ["H", "2i", 0.3192, 0.0221, 0.423], ["H", "2i", 0.3683, 1.0118, 0.2326], ["H", "2i", 0.3796, 0.8335, 0.9364], ["H", "2i", 0.3882, 0.6039, 0.7325], ["O", "2i", 0.2164, 0.3249, 0.0003], ["O", "2i", 0.3481, 0.8955, 0.0454], ["O", "2i", 0.3799, 0.748, 0.8833], ["Cl", "2i", 0.3769, 0.3833, 0.5641], ["F", "2i", 0.0831, 0.653, 0.5475], ["F", "2i", 0.0884, 0.8891, 0.5351], ["F", "2i", 0.3491, 0.8274, 0.62]], "relaxed_in": "r²SCAN+rVV10", "starting_structure": "a measured one from the Crystallography Open Database"}, "ground_state": {"method": "r²SCAN+rVV10", "program": "dft", "energy_above_hull_meV_per_atom": 324, "magnetic_order": "none"}, "notes_on_the_results": {"notes": ["Electrons, whose edge lies at Γ: 6.52 mₑ at 5° from a, 43.7 at 23° from the normal to the ac plane and 150 at 15° from [01−1], with a harmonic mean of 16.4. Their density-of-states mass, with all bands and valleys, is 11.4 mₑ. At the edge's own wavevector, the next band lies 0.35 eV higher. Among the states within 0.1 eV of the edge, that vertical distance falls to about 0.01 eV.", "Holes, whose edge lies at the zone-boundary point k = (0.5, 0, 0): 2.34 mₑ at 8° from a, 10.8 at 10° from the normal to the ac plane and 250 normal to the ab plane, with a harmonic mean of 5.73. Their density-of-states mass, with all bands and valleys, is 5.69 mₑ. At the edge's own wavevector, the next band lies 0.29 eV lower. Among the states within 0.1 eV of the edge, that vertical distance falls to about 0.19 eV.", "The remaining notes are on the crystal's structure and ground state.", "Its volume ends 8% smaller than in the measured structure from which it began. The calculation leaves out thermal and zero-point expansion."], "on_the_method": {"known_error": "We have no test on crystals of molecules or on bands as narrow as its electrons' and holes', whose masses depend strongly on the functional, and whose real carriers often hop as small polarons."}}, "run_times": {"this_property": ["r²SCAN+rVV10 single point with band energies, 5 runs (76 atoms, 12 k-points): from 18 s (bands at 38 k-points) to 3.8 min (bands at 276 k-points) on 16 vCPUs (Intel Xeon), summing to 8.3 min.", "BoltzTraP2, band interpolation and Boltzmann transport (76 atoms, 4 bands, 463 irreducible k-points): 3 s on 4 vCPUs (Intel Xeon).", "Together these used 2.2 vCPU-hours."]}}